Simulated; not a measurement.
{"formula": "Ca2CrTaO6", "space_group": "P2_1/m", "property": "electric field gradients and quadrupole couplings", "method": {"name": "r²SCAN+U (U = 1 eV on Cr)", "program": "dft", "known_error": "In our tests on 74 crystals, none a known magnet or with a U, 83 quadrupole couplings lay typically 10% from the measured ones, but small ones can be far off, and in four salts with nearly degenerate d orbitals Fe's Mössbauer splittings were mostly 1.6 to 3 times too large."}, "notes": ["The gradients are for atoms at rest. Vzz is the tensor's principal value of largest size. A coupling is the size of eQVzz/h, for the isotope's tabulated quadrupole moment Q (Stone, IAEA, INDC(NDS)-0833, 2021). A site's number counts its element's sites in the structure's order.", "Spin–orbit coupling is left out, which can move the gradients at and beside Ta. In our tests it moved some heavy elements' by next to nothing, and Bi's in Bi₂Se₃ by over half.", "The gradients are those of the magnetic state, whose order, uneven filling of the orbitals or slight distortion can give a site a gradient or an asymmetry that the structure's symmetry forbids. Where it makes a site's atoms differ, the largest is given. An NQR line leaves out the hyperfine field of that order, which would split it.", "The remaining notes are on the crystal's structure and ground state.", "In our tests on oxides, the gap in r²SCAN with a U missed measured ones by 0.5 eV on average, and was about as often too wide as too narrow.", "r²SCAN+U can choose the wrong magnetic order, or give one to a crystal that really has none."], "caution": "Some of these results are doubtful; see the notes after them.", "structure": {"cell": {"a": 5.394, "b": 7.74, "c": 5.526, "beta": 90.14}, "sites": [["Ca", "2e", 0.011, 0.25, 0.4385], ["Ca", "2e", 0.4936, 0.25, 0.963], ["Cr", "2a", 0, 0, 0], ["Ta", "2d", 0.5, 0, 0.5], ["O", "2e", 0.5864, 0.25, 0.5243], ["O", "2e", 0.914, 0.25, 0.0264], ["O", "4f", 0.2082, 0.0428, 0.7036], ["O", "4f", 0.2976, 0.0443, 0.2102]], "relaxed_in": "r²SCAN+U (U = 1 eV on Cr)", "starting_structure": "a calculated one from the Materials Project"}, "values": {"sites": {"Ca1": {"Vzz_1e21_V_per_m2": -2.68, "asymmetry": 0.04, "isotope": "43Ca", "quadrupole_coupling_size_MHz": 2.65, "highest_NQR_line_MHz": 0.567}, "Ca2": {"Vzz_1e21_V_per_m2": -2.66, "asymmetry": 0.3, "isotope": "43Ca", "quadrupole_coupling_size_MHz": 2.63, "highest_NQR_line_MHz": 0.558}, "Cr": {"Vzz_1e21_V_per_m2": -3.0, "asymmetry": 0.09, "isotope": "53Cr", "quadrupole_coupling_size_MHz": 10.9, "highest_NQR_line_MHz": 5.45}, "Ta": {"Vzz_1e21_V_per_m2": 15.7, "asymmetry": 0.14, "isotope": "181Ta", "quadrupole_coupling_size_MHz": 1202, "highest_NQR_line_MHz": 257}, "O1": {"Vzz_1e21_V_per_m2": 2.07, "asymmetry": 0.31, "Vzz_axis": "along b", "isotope": "17O", "quadrupole_coupling_size_MHz": 1.28, "highest_NQR_line_MHz": 0.377}, "O2": {"Vzz_1e21_V_per_m2": 6.29, "asymmetry": 0.11, "Vzz_axis": "along b", "isotope": "17O", "quadrupole_coupling_size_MHz": 3.9, "highest_NQR_line_MHz": 1.17}, "O3": {"Vzz_1e21_V_per_m2": 2.73, "asymmetry": 0.94, "Vzz_axis": "towards a neighbouring Cr", "isotope": "17O", "quadrupole_coupling_size_MHz": 1.69, "highest_NQR_line_MHz": 0.451}, "O4": {"Vzz_1e21_V_per_m2": 2.91, "asymmetry": 0.66, "Vzz_axis": "towards a neighbouring Cr", "isotope": "17O", "quadrupole_coupling_size_MHz": 1.8, "highest_NQR_line_MHz": 0.504}}}, "ground_state": {"method": "r²SCAN+U", "program": "dft", "energy_above_hull_meV_per_atom": 27, "magnetic_order": "antiferromagnetic"}, "notes_on_the_results": {"notes": ["By Löwdin's projections, O2's p orbital along the axis of Vzz holds 1.59 electrons, and the two across it 1.74 each on average; O3's p orbital along the axis of Vzz holds 1.62 electrons, and the two across it 1.70 each on average; O4's p orbital along the axis of Vzz holds 1.63 electrons, and the two across it 1.70 each on average. These counts move charge from anions to cations, so they compare only between sites with like neighbours, and to about 0.03 electron. In our tests an imbalance of under 0.2 electron followed the gradient poorly.", "Where the asymmetry is near 1, Vzz's sign and axis say little.", "The remaining notes are on the crystal's structure and ground state.", "The crystal lies 27 meV per atom above another structure of this formula, one from the Materials Project in space group P2_1/c."]}, "run_times": {"this_property": ["r²SCAN+U single point with electric field gradients (40 atoms, 90 k-points, spin-polarised): 42 s on 16 vCPUs (AMD EPYC).", "r²SCAN+U single point (40 atoms, 90 k-points, spin-polarised): 73 s on 16 vCPUs (Intel Xeon).", "Together these used 31 vCPU-minutes."]}}